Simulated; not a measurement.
{"formula": "Zr5Te8", "space_group": "C2/m", "property": "surface energy and work function", "of": {"face": "(1 1 -1)", "termination": "2 Te, with Zr2Te2 at 0.39 Å beneath it as cut"}, "method": {"name": "r²SCAN+rVV10 on a slab", "program": "dft", "known_error": "In our r²SCAN tests, work functions were 0.2 eV too low on average and up to 0.7 (37 faces of 16 crystals), and five elements' mean surface energies within 21% of measurement; compounds' are untested."}, "notes": ["The surface stress is rough: in our test on one face of a metal, it went from 0.8 to 1.9 N/m with the mesh and the thickness.", "The cut breaks 6.5 Zr–Te (2.96 to 2.98 Å) bonds per nm², for the two new faces together.", "The slab is bare and stoichiometric. A learned potential (PET-OMat) chose its cut and starting positions, from which r²SCAN+rVV10 relaxed it. A reconstruction may have been missed, and no other thickness was tried.", "The values leave out spin–orbit coupling."], "values": {"surface_energy_J_per_m2": 0.45, "work_function_eV": 4.36, "tensile_surface_stress_averaged_over_directions_N_per_m": 0.5, "outer_atoms_move_out_from_slab_middle_A": {"Te": 0.14}}, "structure": {"cell": {"a": 13.466, "b": 8.057, "c": 9.659, "beta": 133.83}, "sites": [["Zr", "2a", 0, 0, 0], ["Zr", "4h", 0, 0.2675, 0.5], ["Zr", "4i", 0.2503, 0, 0.0132], ["Te", "4i", 0.0475, 0, 0.3413], ["Te", "4i", 0.4513, 0, 0.6706], ["Te", "8j", 0.2037, 0.2603, 0.1726]], "relaxed_in": "r²SCAN+rVV10", "starting_structure": "a guess, made by putting other elements into another crystal's structure, and relaxing or resizing it with learned potentials", "slab": {"atoms": 26, "thickness_A": 12.4, "surface_cell": {"a": 7.85, "b": 8.05, "gamma": 104.6}}}, "ground_state": {"method": "r²SCAN+rVV10", "program": "dft", "energy_above_hull_meV_per_atom": 0, "magnetic_order": "none"}, "run_times": {"this_property": ["The learned potential PET-OMat, first guess at the structure, which DFT may not use (13 atoms): 10 s on 4 vCPUs (AMD EPYC).", "The learned potential PET-OMat, screening and relaxations of candidate slabs, 3 runs (at most 112 atoms): from 90 s (1 face) to 6.2 min (14 faces) on 16 vCPUs (AMD EPYC), summing to 9.8 min.", "r²SCAN+rVV10 relaxation in a fixed cell, 5 runs (cell with vacuum): from 41 s (26 atoms, 25 k-points, 5 steps) to 1.9 min (52 atoms, 15 k-points, 5 steps) on 16 vCPUs (AMD EPYC), summing to 5.0 min.", "r²SCAN+rVV10 single point, 9 runs: from 20 s (13 atoms, 490 k-points) to 94 s (52 atoms, 28 k-points, cell with vacuum) on 16 vCPUs (AMD EPYC), summing to 7.2 min.", "Together these used 5.9 vCPU-hours.", "These runs were for 5 cuts of its faces together."]}}